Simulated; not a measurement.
{"formula": "Ba2CuAu6Si", "space_group": "R-3m", "property": "electric field gradients and quadrupole couplings", "method": {"name": "r²SCAN", "program": "dft", "known_error": "These runs use's own PAW data, which differ from the ground state's."}, "notes": ["The gradients are for atoms at rest. Vzz is the tensor's principal value of largest size. A coupling is the size of eQVzz/h, for the isotope's tabulated quadrupole moment Q (Stone, IAEA, INDC(NDS)-0833, 2021).", "Spin–orbit coupling is left out, which can move the gradients at and beside Au. In our tests it moved some heavy elements' by next to nothing, and Bi's in Bi₂Se₃ by over half."], "caution": "Some of these results are doubtful; see the notes after them.", "values": {"sites": {"Ba": {"Vzz_1e21_V_per_m2": -1.32, "asymmetry": 0.02, "isotope": "137Ba", "quadrupole_coupling_size_MHz": 7.55, "highest_NQR_line_MHz": 3.77}, "Cu": {"Vzz_1e21_V_per_m2": -2.94, "asymmetry": 0.0, "isotope": "63Cu", "quadrupole_coupling_size_MHz": 15.7, "highest_NQR_line_MHz": 7.83}, "Au": {"Vzz_1e21_V_per_m2": -27.9, "asymmetry": 0.14, "Vzz_axis": "towards a neighbouring Si", "isotope": "197Au", "quadrupole_coupling_size_MHz": 369, "highest_NQR_line_MHz": 185}, "Si": {"Vzz_1e21_V_per_m2": 1.59, "asymmetry": 0.02}}}, "structure": {"cell": {"a": 6.716, "c": 17.973}, "sites": [["Ba", "6c", 0, 0, 0.2826], ["Cu", "3a", 0, 0, 0], ["Au", "18h", 0.143, 0.857, 0.1078], ["Si", "3b", 0, 0, 0.5]], "relaxed_in": "r²SCAN", "starting_structure": "a calculated one from the Alexandria database"}, "ground_state": {"method": "r²SCAN", "program": "dft", "energy_above_hull_meV_per_atom": 33, "magnetic_order": "none"}, "notes_on_the_results": {"notes": ["Among the atoms of Au, Vzz lies along 3 different directions.", "By Löwdin's projections in the DFT code, Au's d orbitals hold 9.70 electrons, and dxy + dx²−y² − (dxz + dyz)/2 − dz² is +0.10, with z along the axis of Vzz. These counts move charge from anions to cations, so they compare only between sites with like neighbours, and to about 0.03 electron. A positive imbalance makes Vzz more positive, but uneven p orbitals, which aren't counted, often outweigh it.", "The gradient at Au is less sure than the known error says. Those of linear gold(I) were 11 to 38% too small, and those of square-planar gold(III) up to 1.9 mm/s off, most of all where the measured one is near zero.", "At Ba, Cu and Si, a coarser mesh of k-points may change the gradient by up to a quarter, or by 0.04 × 10²¹ V/m² where it is small.", "The remaining notes are on the crystal's structure and ground state.", "The crystal's relaxation began in space group C2/m with 10 atoms in the primitive cell, and ended within 0.03 Å of the higher symmetry of space group R-3m."]}, "run_times": {"this_property": ["r²SCAN single point with electric field gradients (10 atoms, 12×12×12 k-mesh): 2.1 min on 16 vCPUs (Intel Xeon).", "r²SCAN single point with electric field gradients on a coarser k-mesh as a check (10 atoms, 864 k-points): 4.5 min on 4 vCPUs (Intel Xeon).", "r²SCAN single point (10 atoms, 384 k-points): 19 s on 16 vCPUs (AMD EPYC).", "Together these used 57 vCPU-minutes."]}}